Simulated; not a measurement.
{"material": "Na(110) on VC(110) (rock salt structure)", "family": "metal films on conducting carbides and nitrides", "design": {"metal": "Na(110)", "substrate": "VC(110)"}, "interface": "Na(110) on VC(110) (rock salt structure)", "metal_structure": "bcc", "model": "A clean film on a clean face, at 0 K. It is strained to a common cell with at least six of its atoms to a layer, and never to a smaller one or a multiple of that, even where the two lattices match, so it usually meets the face at many different sites. The work of adhesion is the work to part them, or twice the metal's surface energy if that is less. The contact angle follows from it by the Young–Dupré equation.", "method": "r²SCAN+rVV10 with PAW, in the DFT code. The learned potential PET-MAD searched for the face's reconstruction and the film's placing, and DFT relaxed the lowest that it found, with the ceramic's lower half held and the film's outer layers rigid. There is no dipole correction. The film was laid on two reconstructions. The first is from a search of the face's smallest cell, and the second is the lowest that fits this cell from further searches, of larger cells too. The work is counted from the more stable interface, which is the first, to the lower of the two bare slabs and of the two free films. The structures, the distances and the work before the sides relax are that interface's. The ceramic's surface energy is that of the lowest reconstruction that PET-MAD found in short searches of the face's smallest cell and of larger ones, by r²SCAN+rVV10, with its own PAW datasets and a smooth cutoff centred on 390 eV. It was relaxed on the slab's top, and the underside's share was taken off, so that the value is for a slab with it on both faces. A longer search might lower it. Each material's crystal, the ceramic's surface energy and the metal's were calculated once beforehand, and aren't among this design's timed runs. The crystals are from the DFT code, and a surface energy whose method isn't given above is from the DFT code.", "check_against_measurements": {"summary": "The work of adhesion was compared with published wetting, mostly read at second hand (Samsonov 1980, Xiao 1996, Nicholas 1998, Frage 2002, and others). Nearly all is of liquid drops, whose works were divided by 0.78, the median ratio of the liquids' measured tensions to the calculated surface energies. Only six pairs on these crystals were scored, too few for a verdict. Changes between Ag, Cu, Co and Ni on TiN were 0.89 J/m² off, against 1.68 for predicting none. The one change of substrate was 2.7 J/m² off, against a single doubtful angle for Co on ZrN, so the least change is supported only for a change of metal. On TiN and TiC, Ag, Cu, Co and Sn came out 0.5 to 1.2 J/m² too high. Pairs that reacted in the laboratory or were disputed were left out, though some are allowed here, such as Co on TiC. The angle was not scored, and the height is unchecked. Those six are all on the rock salt structure. Two that were found later, Cu on Mo₂C and Ag on Ti₂SnC, were missed by 0.1 and 0.2 J/m². The second was calculated to wet fully, so its value is just twice silver's surface energy. The other structures are unchecked, as are films of Sb, Bi and compounds.", "properties": {"work of adhesion": {"bar": "missed, with an error in a change of 1.30 J/m² where at most 0.45 was allowed, on 4 independent changes where 8 were needed", "least_change_taken_as_resolved": "1.5 J/m²"}}}, "caution": "Some of these results are doubtful; see the notes after them.", "work_of_adhesion_J_per_m2": 0.53, "work_to_part_J_per_m2": 1.62, "work_to_part_before_sides_relax_J_per_m2": 2.23, "work_to_part_by_PET_MAD_J_per_m2": null, "given_back_as_sides_relax_J_per_m2": null, "contact_angle_degrees": 0, "metal_surface_energy_J_per_m2": 0.26, "ceramic_surface_energy_mean_of_both_faces_J_per_m2": 3.3, "first_layer_above_highest_ceramic_atom_angstrom": 1.96, "first_layer_to_nearest_ceramic_atom": {"Na–C": {"least_angstrom": 2.44, "mean_angstrom": 2.45, "film_atoms": 6, "film_atoms_near_the_least": 6, "near_means_within_angstrom": 0.35}, "Na–V": {"least_angstrom": 3.26, "mean_angstrom": 3.28, "film_atoms": 6, "film_atoms_near_the_least": 6, "near_means_within_angstrom": 0.35}}, "in_the_top_angstrom_of_a_cell_of_the_bare_face": "1 C and 1 V, for the reconstruction under the film", "area_angstrom2": 72.7, "film_principal_strains": [-0.0168, -0.0168], "angle_as_laid_between_film_shortest_in_plane_bond_and_face_shortest_repeat_degrees": 35.3, "k_mesh": [4, 3, 1], "structure_relaxed_by_PET_MAD": {"cell_angstrom": [[5.852, 4.138, 0.0], [-5.852, 8.277, 0.0], [0.0, 0.0, 29.755]], "elements": ["C", "C", "C", "C", "C", "C", "V", "V", "V", "V", "V", "V", "C", "C", "C", "C", "C", "C", "V", "V", "V", "V", "V", "V", "C", "C", "C", "C", "C", "C", "V", "V", "V", "V", "V", "V", "C", "C", "C", "C", "C", "C", "V", "V", "V", "V", "V", "V", "C", "C", "C", "C", "C", "C", "V", "V", "V", "V", "V", "V", "C", "C", "C", "C", "C", "C", "V", "V", "V", "V", "V", "V", "Na", "Na", "Na", "Na", "Na", "Na", "Na", "Na", "Na", "Na", "Na", "Na", "Na", "Na", "Na", "Na", "Na", "Na", "Na", "Na", "Na", "Na", "Na", "Na"], "positions_angstrom": [[-2.925, 6.21, 5.5], [2.928, 2.072, 5.5], [0.002, 2.072, 5.5], [0.002, 6.21, 5.5], [0.002, 10.349, 5.5], [2.928, 6.21, 5.5], [-2.925, 4.139, 5.727], [-2.925, 8.277, 5.727], [-5.851, 8.277, 5.727], [0.001, 4.139, 5.727], [0.001, 8.277, 5.727], [2.927, 4.139, 5.727], [-1.462, 4.14, 6.979], [-1.462, 8.278, 6.979], [-4.389, 8.278, 6.979], [1.464, 4.14, 6.979], [1.464, 8.278, 6.979], [4.39, 4.14, 6.979], [-1.462, 6.209, 6.954], [-1.462, 10.347, 6.954], [1.464, 2.07, 6.954], [1.464, 6.209, 6.954], [-4.388, 6.209, 6.954], [-1.462, 2.07, 6.954], [-2.926, 6.207, 8.469], [2.926, 2.069, 8.469], [0.0, 2.069, 8.469], [0.0, 6.207, 8.469], [0.0, 10.346, 8.469], [2.926, 6.207, 8.469], [-2.926, 4.138, 8.469], [-2.926, 8.277, 8.469], [0.0, 0.0, 8.469], [0.0, 4.138, 8.469], [0.0, 8.277, 8.469], [2.926, 4.138, 8.469], [-1.463, 4.137, 9.93], [-1.463, 8.275, 9.93], [-4.389, 8.275, 9.93], [1.464, 4.136, 9.929], [1.463, 8.275, 9.929], [4.39, 4.136, 9.93], [-1.464, 6.206, 9.915], [-1.464, 10.345, 9.917], [1.463, 2.068, 9.915], [1.462, 6.207, 9.915], [-4.39, 6.207, 9.916], [-1.464, 2.068, 9.916], [-2.926, 6.206, 11.425], [2.926, 2.066, 11.426], [-0.001, 2.064, 11.425], [0.0, 6.204, 11.425], [-0.0, 10.342, 11.426], [2.925, 6.205, 11.424], [-2.929, 4.137, 11.455], [-2.927, 8.275, 11.456], [-0.004, -0.002, 11.455], [-0.003, 4.136, 11.454], [-0.002, 8.276, 11.453], [2.923, 4.135, 11.456], [-1.464, 4.131, 12.92], [-1.461, 8.271, 12.927], [-4.389, 8.269, 12.925], [1.463, 4.129, 12.923], [1.463, 8.27, 12.923], [4.387, 4.131, 12.926], [-1.463, 6.209, 12.675], [-1.464, 10.347, 12.676], [1.461, 2.068, 12.676], [1.462, 6.208, 12.675], [-4.39, 6.21, 12.674], [-1.466, 2.069, 12.675], [0.002, 12.25, 14.875], [2.935, 12.577, 14.878], [-0.008, 16.38, 14.853], [-2.94, 12.586, 14.88], [-2.916, 16.72, 14.858], [-5.831, 16.386, 14.873], [2.052, 10.613, 18.116], [-0.898, 8.641, 18.367], [1.125, 14.192, 18.107], [-1.772, 12.018, 18.366], [0.077, 17.658, 18.26], [-2.778, 15.403, 18.254], [0.138, 11.36, 21.279], [3.064, 13.429, 21.279], [-0.838, 14.808, 21.279], [-3.764, 12.739, 21.279], [-1.813, 18.257, 21.279], [-4.74, 16.188, 21.279], [2.088, 10.67, 24.255], [-0.838, 8.601, 24.255], [1.113, 14.119, 24.255], [-1.813, 12.05, 24.255], [0.138, 17.567, 24.255], [-2.789, 15.498, 24.255]]}, "structure_relaxed_by_DFT": {"cell_angstrom": [[5.852, 4.138, 0.0], [-5.852, 8.277, 0.0], [0.0, 0.0, 29.755]], "elements": ["C", "C", "C", "C", "C", "C", "V", "V", "V", "V", "V", "V", "C", "C", "C", "C", "C", "C", "V", "V", "V", "V", "V", "V", "C", "C", "C", "C", "C", "C", "V", "V", "V", "V", "V", "V", "C", "C", "C", "C", "C", "C", "V", "V", "V", "V", "V", "V", "C", "C", "C", "C", "C", "C", "V", "V", "V", "V", "V", "V", "C", "C", "C", "C", "C", "C", "V", "V", "V", "V", "V", "V", "Na", "Na", "Na", "Na", "Na", "Na", "Na", "Na", "Na", "Na", "Na", "Na", "Na", "Na", "Na", "Na", "Na", "Na", "Na", "Na", "Na", "Na", "Na", "Na"], "positions_angstrom": [[-2.925, 6.21, 5.5], [2.928, 2.072, 5.5], [0.002, 2.072, 5.5], [0.002, 6.21, 5.5], [0.002, 10.349, 5.5], [2.928, 6.21, 5.5], [-2.925, 4.139, 5.727], [-2.925, 8.277, 5.727], [-5.851, 8.277, 5.727], [0.001, 4.139, 5.727], [0.001, 8.277, 5.727], [2.927, 4.139, 5.727], [-1.462, 4.14, 6.979], [-1.462, 8.278, 6.979], [-4.389, 8.278, 6.979], [1.464, 4.14, 6.979], [1.464, 8.278, 6.979], [4.39, 4.14, 6.979], [-1.462, 6.209, 6.954], [-1.462, 10.347, 6.954], [1.464, 2.07, 6.954], [1.464, 6.209, 6.954], [-4.388, 6.209, 6.954], [-1.462, 2.07, 6.954], [-2.926, 6.207, 8.469], [2.926, 2.069, 8.469], [0.0, 2.069, 8.469], [0.0, 6.207, 8.469], [0.0, 10.346, 8.469], [2.926, 6.207, 8.469], [-2.926, 4.138, 8.469], [-2.926, 8.277, 8.469], [0.0, 0.0, 8.469], [0.0, 4.138, 8.469], [0.0, 8.277, 8.469], [2.926, 4.138, 8.469], [-1.462, 4.139, 9.918], [-1.462, 8.278, 9.919], [-4.388, 8.277, 9.919], [1.464, 4.139, 9.918], [1.464, 8.277, 9.918], [4.391, 4.139, 9.919], [-1.463, 6.208, 9.917], [-1.463, 10.346, 9.918], [1.463, 2.07, 9.918], [1.464, 6.208, 9.917], [-4.389, 6.208, 9.918], [-1.463, 2.069, 9.917], [-2.924, 6.21, 11.406], [2.929, 2.071, 11.407], [0.003, 2.071, 11.407], [0.003, 6.209, 11.405], [0.003, 10.348, 11.407], [2.929, 6.209, 11.405], [-2.921, 4.14, 11.402], [-2.923, 8.279, 11.404], [0.005, 0.002, 11.404], [0.004, 4.14, 11.403], [0.005, 8.28, 11.403], [2.931, 4.14, 11.403], [-1.459, 4.14, 12.928], [-1.457, 8.279, 12.934], [-4.385, 8.278, 12.934], [1.467, 4.141, 12.931], [1.467, 8.278, 12.93], [4.392, 4.14, 12.935], [-1.459, 6.211, 12.67], [-1.459, 10.349, 12.671], [1.467, 2.072, 12.672], [1.467, 6.21, 12.669], [-4.385, 6.211, 12.671], [-1.46, 2.071, 12.67], [0.003, 12.272, 14.9], [2.938, 12.564, 14.898], [-0.002, 16.393, 14.882], [-2.935, 12.57, 14.902], [-2.918, 16.713, 14.881], [-5.835, 16.402, 14.897], [2.068, 10.604, 18.066], [-0.908, 8.652, 18.339], [1.112, 14.211, 18.065], [-1.762, 12.006, 18.332], [0.082, 17.706, 18.208], [-2.745, 15.371, 18.198], [0.133, 11.361, 21.224], [3.059, 13.431, 21.224], [-0.842, 14.81, 21.224], [-3.768, 12.741, 21.224], [-1.818, 18.259, 21.224], [-4.744, 16.189, 21.224], [2.084, 10.672, 24.2], [-0.842, 8.603, 24.2], [1.109, 14.12, 24.2], [-1.818, 12.051, 24.2], [0.133, 17.569, 24.2], [-2.793, 15.5, 24.2]]}, "work_of_adhesion_is_capped": "The calculated work to part is larger than the metal's own work of cohesion, so the work of adhesion is the latter. The work to part is the interface's, and a margin of under about 0.1 J/m² doesn't settle which would break first.", "notes_on_the_results": {"warnings": ["The first layer's atoms have moved sideways against one another by 1.3 Å in rms, so that layer has turned or rearranged under the rest of the film, and the results are for that structure.", "The film lies on a reconstruction that, when bare, is 0.28 J/m² above the other. The work to part assumes that the face has time to rebuild as it's bared, and would be 1.90 J/m² if it hadn't. A film that is laid cold may stay on the lower reconstruction, where it takes 1.40 J/m² to part.", "The face's reconstructions come from short searches, so the film or the bare face may prefer yet another."], "why_null": "work_to_part_by_PET_MAD_J_per_m2 and given_back_as_sides_relax_J_per_m2 weren't calculated for the slabs that give the work to part."}, "run_times": ["search of a film's placings with PET-MAD (96 atoms): 46 s on 16 vCPUs (Intel Xeon).", "r²SCAN+rVV10 relaxation of a slab, 5 runs (24 to 96 atoms): 14 to 121 s each on 16 vCPUs (AMD EPYC).", "r²SCAN+rVV10 single point of a bare slab, 2 runs (72 atoms): 26 to 40 s each on 16 vCPUs (Intel Xeon).", "r²SCAN+rVV10 single point of a bare film in the DFT code, 2 runs (24 atoms): 14 to 20 s each on 16 vCPUs (Intel Xeon).", "r²SCAN+rVV10 single point of a joined cell, 2 runs (96 atoms): 39 to 74 s each on 16 vCPUs (Intel Xeon).", "search of a film's placings with PET-MAD (96 atoms): 88 s on 16 vCPUs (AMD EPYC).", "r²SCAN+rVV10 relaxation of a joined cell (96 atoms): 303 s on 16 vCPUs (Intel Xeon).", "r²SCAN+rVV10 relaxation of a bare slab, 2 runs (72 atoms): 46 to 169 s each on 16 vCPUs (Intel Xeon).", "r²SCAN+rVV10 relaxation of a bare film in the DFT code, 2 runs (24 atoms): 35 to 82 s each on 16 vCPUs (Intel Xeon)."]}